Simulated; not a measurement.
{"material": "amorphous Sb₂₅Ag₅Se₅₀Te₂₀", "nominal_atomic_percent": {"Ag": 5.0, "Sb": 25.0, "Se": 50.0, "Te": 20.0}, "how_its_cells_were_made": "The learned potential PET-MAD-S 1.6 cooled 6 melts of about 100 atoms (starting temperature 900 to 1000 K) at 7.4 to 7.9 K/ps, under 1 GPa and with its pressure corrected to DFT's, to 45% of their starting temperature, and then to 300 K in a few ps. VASP, in r²SCAN+rVV10 without spin, then relaxed each glass's atoms and volume at 0 K. The melts were cooled under a load, which was chosen to bring six trial glasses near their measured densities. So fast a quench leaves more disorder than a real glass has, and the composition may really crystallise or unmix.", "cell": "Number 3 of 6. One cell's values scatter about the glass's.", "atoms_in_the_cell": {"Ag": 5, "Sb": 25, "Se": 50, "Te": 20}, "structure": {"method": "A learned potential's quench, last relaxed in r²SCAN+rVV10 by our DFT code.", "cubic_cell_side_angstrom": 14.593, "positions_angstrom": {"Ag": [[2.44, 8.22, 3.8], [3.01, 10.67, 0.65], [0.7, 12.91, 11.53], [12.46, 10.02, 4.87], [12.31, 5.6, 4.54]], "Sb": [[12.71, 1.76, 2.81], [6.36, 9.54, 11.83], [6.95, 7.83, 8.09], [10.03, 10.88, 11.31], [7.51, 3.79, 6.3], [8.68, 10.81, 5.41], [4.12, 7.37, 14.58], [0.15, 13.13, 2.09], [3.61, 12.15, 3.77], [11.35, 13.45, 0.29], [9.38, 6.36, 0.06], [5.43, 0.43, 6.86], [5.48, 6.88, 4.52], [7.6, 12.68, 13.5], [8.98, 13.48, 8.41], [13.7, 7.37, 14.03], [6.52, 13.06, 2.46], [5.52, 2.24, 10.39], [0.56, 7.25, 10.38], [10.69, 3.53, 12.65], [12.92, 11.87, 9.14], [4.11, 5.51, 11.34], [1.71, 0.2, 8.49], [13.01, 1.22, 10.06], [12.22, 3.78, 6.71]], "Se": [[9.43, 5.72, 12.1], [12.62, 12.86, 11.49], [3.5, 11.61, 6.31], [4.57, 4.95, 1.04], [7.65, 10.8, 3.03], [10.31, 4.78, 8.23], [2.29, 5.56, 9.47], [7.34, 1.35, 8.36], [0.86, 9.4, 13.85], [5.71, 11.63, 0.46], [13.14, 14.21, 7.94], [6.13, 4.72, 9.9], [1.87, 12.66, 13.91], [0.97, 1.08, 10.79], [2.89, 12.7, 9.71], [8.55, 8.77, 10.74], [1.24, 12.13, 6.57], [14.01, 3.03, 8.36], [5.08, 6.27, 7.01], [5.06, 8.43, 9.82], [10.49, 11.2, 8.26], [12.8, 1.1, 0.31], [2.23, 1.54, 0.62], [3.7, 1.98, 8.27], [11.69, 5.1, 0.46], [12.16, 9.33, 11.35], [1.41, 11.0, 2.97], [4.26, 8.83, 2.06], [0.27, 3.23, 2.57], [3.7, 3.04, 12.11], [13.57, 8.24, 1.91], [2.6, 14.53, 4.23], [13.3, 11.74, 0.47], [8.25, 14.32, 0.87], [9.35, 2.35, 4.91], [5.76, 2.27, 5.09], [3.58, 5.1, 3.92], [9.34, 10.8, 13.95], [6.19, 4.04, 14.18], [6.46, 9.66, 6.3], [0.77, 2.85, 4.83], [0.04, 3.69, 13.81], [11.03, 1.47, 6.32], [1.13, 5.76, 14.19], [6.52, 7.59, 13.58], [7.53, 5.3, 4.16], [8.17, 13.33, 5.87], [8.22, 4.12, 0.8], [0.11, 6.58, 4.08], [1.3, 9.66, 9.74]], "Te": [[7.32, 1.53, 12.56], [10.65, 13.54, 3.04], [6.69, 12.08, 9.29], [3.78, 1.51, 2.59], [9.61, 7.74, 3.13], [13.45, 7.03, 8.01], [12.94, 12.73, 4.39], [9.45, 0.12, 11.6], [4.9, 13.64, 11.0], [11.42, 7.2, 9.99], [10.86, 4.0, 2.79], [11.35, 9.5, 1.86], [2.57, 9.05, 11.99], [13.31, 4.14, 11.69], [1.65, 5.35, 5.66], [3.64, 14.45, 13.79], [10.91, 7.82, 5.61], [0.13, 9.62, 6.87], [10.0, 2.73, 9.88], [2.61, 8.22, 6.58]]}}, "density": {"method": "The volume that VASP's r²SCAN+rVV10 gave after the learned potential's quench.", "known_error": "It was about 4% under the measured density in 32 chalcogenide glasses and films.", "g_per_cm3": 5.39}, "thermal_conductivity": {"method": "Calculated by the harmonic theory of Allen and Feldman, in r²SCAN+rVV10 without spin, by our plane-wave PAW DFT code. That relaxed the cell's atoms again at its volume, to 0.003 eV/Å, and found its force constants by perturbation theory, at 420 eV and Γ. They were interpolated to 4×4×4 wavevectors. The long-ranged forces of the Born charges are left out in this cell, where the filled and empty levels at that k-point, which may be a defect's, lie within 0.5 eV, and the levels there are smeared by 0.05 eV. A mode's diffusivity sums its couplings to the others by the heat flux, and we gave that sum's delta function a Gaussian's standard deviation of 0.3 meV, which is four spacings of the lower half of the modes. The modes have Bose–Einstein statistics, and the structure is frozen at every temperature. Anharmonicity, the long free paths of sound waves, any electrons' heat and a film's interfaces are left out.", "known_error": "It usually reads low, and it failed its check on changes. For about 35 chalcogenide glasses and films at room temperature, it gave a median of about 0.75 of the measured value, and 0.6 to 1.15 for eight in ten. Most bulk selenides read about 0.7, as did Ge₂Sb₂Te₅, the best-measured film, while one laboratory's films and two Te-rich glasses mostly read high. It followed the changes among bulk Ge–Ga–Se glasses, but among like tellurides it did worse than assuming none. Other temperatures are unchecked, and many such glasses soften or crystallise below 600 K.", "at_300_k_w_per_m_k": 0.149, "along_x_y_and_z_at_300_k_w_per_m_k": [0.155, 0.148, 0.145], "by_temperature_w_per_m_k": {"100 K": 0.139, "150 K": 0.145, "200 K": 0.147, "250 K": 0.149, "300 K": 0.149, "400 K": 0.15, "500 K": 0.15, "600 K": 0.15}}, "run_times": ["r²SCAN+rVV10 relaxation, perturbation theory and Allen–Feldman sums in our DFT code (100 atoms): 4,031 s on 16 vCPUs (AMD EPYC)."]}